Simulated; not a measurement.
{"formula": "CaRhAl", "space_group": "Pnma", "property": "Bader charges", "method": {"name": "r²SCAN, with Bader's analysis of the density", "program": "our DFT code", "known_error": "In our tests on over 100 crystals, our DFT code's and VASP's mean charges of an element differed by 0.01 e in the median, and by about 0.3 e at most, in perchlorates, where our DFT code's match a calculation with all the electrons."}, "notes": ["A Bader charge is not an oxidation state: in a salt it's usually smaller, and in an alloy it also counts how the atoms share the space.", "Our own script averages the atoms' charges, and gives any maximum of the density on a bond between two like atoms of a non-metal or metalloid to those atoms.", "Electrons between the atoms, as in an electride, count as an atom's unless the density has a maximum there."], "values": {"mean_charges_e": {"Ca": 1.32, "Rh": -2.57, "Al": 1.26}, "mean_basin_volumes_Å3": {"Ca": 13.4, "Rh": 33.0, "Al": 11.6}}, "structure": {"cell": {"a": 7.126, "b": 4.179, "c": 7.793}, "sites": [["Ca", "4c", 0.0213, 0.25, 0.1757], ["Rh", "4c", 0.2923, 0.25, 0.8813], ["Al", "4c", 0.1427, 0.25, 0.5633]], "relaxed_in": "r²SCAN", "starting_structure": "a calculated one from the Alexandria database"}, "ground_state": {"method": "r²SCAN", "program": "our DFT code", "energy_above_hull_meV_per_atom": 75, "magnetic_order": "none"}, "run_times": {"this_property": ["Our DFT code, r²SCAN single point with Bader charges (12 atoms, 400 k-points): 13 s on 16 vCPUs (AMD EPYC)."]}}